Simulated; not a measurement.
{"title": "Solution and diffusion of O in amorphous Ni₅₅W₄₅", "host": "amorphous Ni₅₅W₄₅", "guest": "O", "method": "Plane-wave PAW DFT in VASP 6.6.1, as means over periodic cells of 100 to 120 atoms that learned potentials quenched. The learned potential PET-MAD-S 1.6 mapped the guest's sites and hops. r²SCAN chose among them, and relaxed the lowest site and the highest saddle. PBEsol and RPBE are single points on those structures, scaled to their own volumes of the host, and may themselves prefer others. The searches, relaxations and vibrations used 400 eV, the k-point (¼, ¼, ¼), Gaussian smearing of 0.15 eV and, for most elements, cheaper PAW files. The final single points used 500 eV, a shifted 2×2×2 mesh and smearing of 0.1 eV, extrapolated to none, with the files O_GW_new, Ni, W_sv. Atoms were moved without spin. r²SCAN's final run was repeated from starting moments for the glass alone, and for another structure if that or a rough test of its own gained over 0.01 eV. The lower counts, and the other methods have no spin. r²SCAN favours moments, so a few μB in a cell needn't mean that the real glass is magnetic. The potential's own forces on the glass alone were subtracted from it, and we added weak springs against the glass's rearrangements, which it puts too low. Sites and tops were ranked by DFT's single points, less the potential's estimate of their further relaxation, and it also chose the steps of DFT's relaxations. The highest saddle was converged on DFT's forces, has a negative curvature along its mode, and was relaxed to both sides. The energies of the other sites and tops are r²SCAN's single points at structures that the potential relaxed, and so are too high, and can lie over the converged saddle. The chain's neighbours and jumps are all the potential's, and its sample of places is spread evenly over the potential's ranking.", "lab_check": "This sort of case hasn't been checked against measurements. For H in metallic glasses, the same calculation mostly gave barriers that were too high, by 30 to 80%, and too low a D.", "known_errors": "Six cells with H, O or F were repeated in r²SCAN in four ways: on a 3×3×3 mesh, at 600 eV with more exact PAW files, relaxed on the final settings, and in a second program (our DFT code). The activation energy of diffusion moved by at most 0.08 eV or 6%, and the solution energy by at most 0.03 eV or 14% for H, and 0.11 eV or 3% for O and F. The search can err by more. A harder map, from another seed, changed neither energy in three cells with H. In six with O or F it left the solution energy alone, and changed the activation energy by −7 to +3%, or once by −13% through a fall of the glass's own. In three with Cl it moved the solution energy by −0.9 to +0.2 eV (up to 70%), and the activation energy by −8 to +39%. Relaxing four more sites in DFT gave a lower total energy in 2 of 12 cells with O or F, by 8 and 24% of the activation energy, perhaps through falls of the glass's own. No other guest had these tests. They came before a further search, with the guest in each host atom's place, which a cell names if it had it. Between the cells of one glass, the activation energy of diffusion has a standard deviation of about 15%. The solution energy's is 0.06 eV for H in alloys and 0.2 eV in nitrides and carbides (of a typical 0.4 eV), 0.2 to 0.3 eV for N, O and F (about 10%), 0.3 to 0.4 eV for B, C and Cl (35 to 50%), and 0.2, 0.45 and 0.7 eV for He, S and Ar (about 20%). Br's is 0.7 eV, as large as its typical value. A smaller difference between two hosts may be chance.", "the_host": {"cells": "3 periodic cells with no surface, chosen from four or five for a low energy and no strong Bragg peak, though so small a cell can be partly ordered or demixed. Learned potentials quenched them from the melt (NEP89, under 1 GPa, at about 2 and 30 K/ps; PET-MAD-S 1.6 at about 60 K/ps). The learned PET-MAD-S 1.6 annealed each briefly and kept whichever of 520 or more local disturbances, swaps of unlike atoms among them, lowered it, and r²SCAN relaxed it to about zero stress, in our DFT code, which also gave its density and modulus. Such a glass can still settle further, and a deposited film can be more porous, less pure or crystalline.", "atoms_in_a_cell": {"Ni": 55, "W": 45}, "density_g_cm3": 14.75, "rough_bulk_modulus_GPa": 280.0}, "definitions": "The guest is one added, neutral atom in a cell of fixed size. No atom is taken out, so a slow reaction with the film could end lower. Its solution energy is that of the lowest site found, over the glass and one atom's share of triplet O₂ gas, in the same method. The activation energy of permeation is that of the highest saddle on the lowest chain of hops found that repeats without end, in whichever direction is easiest, from the same zero, and can be negative. That of diffusion is the difference of the two. Both are for a dilute guest that has found the lowest site, with no pores, surfaces or other guests, and none of the three includes vibrations. A chain restores the glass once in each period, so any easier way that leaves it changed, as by trading places with its atoms, is missed. Sites at which the potential shows that the glass has had a fall of its own aren't used. Where DFT still finds that the glass's moves at the site or the saddle lower it without the guest, that energy counts from the lower glass. The guest's own damage can hide such a fall, and none is taken out of the total energies of the chain and the other places. Vibrations are the guest's own, harmonic, with the host held, and at the saddle the two highest count. All three can be real there, since the unstable mode also moves the host. A zero-point term is to be added to its energy. D can be off by several orders of magnitude, and by most when cold. It's the chain's mean squared jump times the quantum harmonic rate from the lowest site over the highest saddle, with no tunnelling, no other sites filled and no other saddles. Its mean over the cells is geometric. A partial volume comes from the rise in pressure and the host's rough bulk modulus, and so does the estimated change at a relaxed volume, which isn't included in any value. Neighbours are at most 15% farther than the nearest atom, or 28% once each distance is divided by the sum of the two covalent radii. atoms_near gives the x, y and z from the guest, in Å, of the atoms within 3.4 Å. Charges are Bader's.", "means_over_the_cells": {"solution_energy_eV": {"r²SCAN": -2.38, "PBEsol": -2.44, "RPBE": -1.8}, "activation_energy_of_permeation_eV": {"r²SCAN": -0.45, "PBEsol": -0.52, "RPBE": 0.03}, "activation_energy_of_diffusion_eV": {"r²SCAN": 1.93, "PBEsol": 1.93, "RPBE": 1.83}, "zero-point_terms_eV": {"r²SCAN": {"solution_energy": 0.03, "activation_energy_of_permeation": 0.02, "activation_energy_of_diffusion": -0.01}}, "log10_of_D_in_m²_per_s": {"25 °C": {"r²SCAN": -39.5, "PBEsol": -39.4, "RPBE": -37.8, "spread": 1.7}, "100 °C": {"r²SCAN": -32.9, "PBEsol": -32.9, "RPBE": -31.6, "spread": 1.3}, "400 °C": {"r²SCAN": -21.3, "PBEsol": -21.3, "RPBE": -20.6, "spread": 0.7}}, "log10_of_the_ideal_gas's_pressure_in_bar_that_half_fills_the_lowest_site": {"25 °C": {"r²SCAN": -70.9, "PBEsol": -72.8, "RPBE": -51.3, "spread": 21.5}, "100 °C": {"r²SCAN": -54.8, "PBEsol": -56.3, "RPBE": -39.1, "spread": 17.2}, "400 °C": {"r²SCAN": -26.3, "PBEsol": -27.1, "RPBE": -17.6, "spread": 9.5}}}, "methods_agree_on_the_sign_of": {"solution_energy": true, "activation_energy_of_permeation": false}, "methods'_spread_as_a_%_of_the_activation_energy_of_diffusion": 5, "by_cell": {"cell 1": {"search": "On the potential, 220 starts, 100 shakes of the lower sites and 397 rough paths gave sites at 150 places over 1 Å apart, and 61 saddles. No saddles were found to join 9 of the paths that were refined, which count by their highest points. In its further search for the lowest site, 1304 starts had the guest in a host atom's place, and that atom in a hole beside it.", "solution_energy_eV": {"r²SCAN": -2.35, "PBEsol": -2.4, "RPBE": -1.75}, "activation_energy_of_permeation_eV": {"r²SCAN": -0.47, "PBEsol": -0.62, "RPBE": 0.01}, "activation_energy_of_diffusion_eV": {"r²SCAN": 1.88, "PBEsol": 1.78, "RPBE": 1.76}, "r²SCAN": {"lowest_site": {"neighbours_Å": "W 2.02, W 2.07, W 2.09, W 2.12, W 2.20", "charge_e": -1.28, "cell's_moment_μB": {"with_the_guest": 0.0, "glass_alone": 0.0}, "wavenumbers_per_cm": "483, 498, 536", "partial_volume_Å³": 6.5, "estimated_change_at_a_relaxed_volume_eV": -0.07, "host's_largest_move_Å": "W 0.49", "without_the_guest": "the glass relaxes back", "atoms_near": "W 0.84 1.46 1.11; W -1.62 -0.43 1.21; W -1.01 1.19 -1.40; W 1.55 -0.06 -1.44; W 0.83 -1.82 0.92; Ni 0.41 -2.38 -1.60; Ni -1.99 -1.13 -1.87; Ni -1.74 2.34 0.65; Ni 3.04 -0.29 0.54; Ni 0.20 -0.42 3.15; Ni -3.29 0.56 -0.45"}, "highest_saddle": {"neighbours_Å": "W 1.99, W 2.00, W 2.03, Ni 2.28, W 2.39", "charge_e": -1.21, "cell's_moment_μB": {"with_the_guest": 0.0, "glass_alone": 0.0}, "wavenumbers_per_cm": "205i, 477, 631", "partial_volume_Å³": 7.7, "estimated_change_at_a_relaxed_volume_eV": -0.09, "host's_largest_move_Å": "Ni 0.87", "without_the_guest": "the glass relaxes back", "atoms_near": "W -0.68 -0.54 1.79; W 0.94 1.69 -0.53; W -0.69 -0.66 -1.79; Ni 0.59 -2.20 0.12; W 2.13 -0.28 1.05; W -1.80 2.01 0.02; Ni -2.62 -0.75 0.08; W 2.28 -1.08 -1.43; Ni 0.80 1.46 2.48; Ni -0.68 1.72 -2.41"}, "total_energies_over_the_lowest_site's_on_the_searches'_settings_eV": {"an_even_sample_of_the_places": [["5 W", 1.02], ["1 Ni, 4 W", 1.1], ["1 Ni, 4 W", 1.42], ["1 Ni, 5 W", 1.72], ["2 Ni, 3 W", 1.68], ["2 Ni, 3 W", 1.78], ["2 Ni, 3 W", 2.05], ["2 Ni, 2 W", 1.83], ["2 Ni, 4 W", 2.2], ["2 Ni, 2 W", 2.64]], "one_period_of_the_chain": [{"from": "1 Ni, 5 W", "site_eV": 1.72, "jump_Å": 1.4, "through": "4 W", "converged_saddle_eV": 1.92}, {"from": "4 W", "site_eV": 1.4, "jump_Å": 1.7, "through": "1 Ni, 3 W", "top_eV": 1.95}, {"from": "1 Ni, 4 W", "site_eV": 1.12, "jump_Å": 1.3, "through": "1 Ni, 3 W", "top_eV": 1.67}, {"from": "1 Ni, 3 W", "site_eV": 1.55, "jump_Å": 0.9, "saddle": "none on the potential"}, {"from": "2 Ni, 3 W", "site_eV": 1.43, "jump_Å": 0.6, "through": "2 Ni, 3 W", "top_eV": 1.45}, {"from": "1 Ni, 3 W", "site_eV": 1.42, "jump_Å": 1.3, "through": "2 Ni, 3 W", "top_eV": 1.79}, {"from": "2 Ni, 3 W", "site_eV": 1.79, "jump_Å": 0.8, "through": "2 Ni, 4 W", "top_eV": 1.97}, {"from": "2 Ni, 3 W", "site_eV": 1.95, "jump_Å": 0.9, "through": "2 Ni, 4 W", "top_eV": 1.98}, {"from": "2 Ni, 3 W", "site_eV": 1.72, "jump_Å": 0.4, "through": "2 Ni, 3 W", "rough_path's_top_eV": 1.7}, {"from": "2 Ni, 3 W", "site_eV": 1.68, "jump_Å": 1.5, "through": "2 Ni, 3 W", "top_eV": 1.67}, {"from": "4 W", "site_eV": 0.47, "jump_Å": 1.3, "through": "1 Ni, 3 W", "top_eV": 1.11}, {"from": "2 Ni, 3 W", "site_eV": 1.07, "jump_Å": 1.7, "through": "2 Ni, 5 W", "rough_path's_top_eV": 1.44}, {"from": "5 W", "site_eV": 0.19, "jump_Å": 1.8, "through": "1 Ni, 3 W", "top_eV": 1.89}, {"from": "1 Ni, 4 W", "site_eV": 1.83, "jump_Å": 1.2, "through": "1 Ni, 3 W", "top_eV": 1.89}, {"from": "2 Ni, 3 W", "site_eV": 1.31, "jump_Å": 0.0, "saddle": "none on the potential"}, {"from": "2 Ni, 3 W", "site_eV": 1.31, "jump_Å": 1.5, "through": "2 Ni, 2 W", "top_eV": 1.73}, {"from": "3 Ni, 2 W", "site_eV": 1.19, "jump_Å": 0.6, "saddle": "none on the potential"}, {"from": "3 Ni, 1 W", "site_eV": 1.4, "jump_Å": 1.6, "through": "3 Ni, 2 W", "top_eV": 1.46}, {"from": "2 Ni, 3 W", "site_eV": 0.84, "jump_Å": 1.5, "through": "2 Ni, 3 W", "top_eV": 1.19}, {"from": "1 Ni, 4 W", "site_eV": 0.85, "jump_Å": 0.9, "through": "5 W", "top_eV": 1.25}, {"from": "5 W", "site_eV": 1.02, "jump_Å": 1.3, "through": "4 W", "top_eV": 1.85}]}}}, "cell 2": {"search": "On the potential, 220 starts, 100 shakes of the lower sites and 481 rough paths gave sites at 163 places over 1 Å apart, and 38 saddles. No saddles were found to join 19 of the paths that were refined, which count by their highest points. In its further search for the lowest site, 1307 starts had the guest in a host atom's place, and that atom in a hole beside it.", "solution_energy_eV": {"r²SCAN": -2.63, "PBEsol": -2.71, "RPBE": -2.05}, "activation_energy_of_permeation_eV": {"RPBE": 0.01}, "activation_energy_of_diffusion_eV": {"r²SCAN": 2.12, "PBEsol": 2.2, "RPBE": 2.06}, "r²SCAN": {"lowest_site": {"neighbours_Å": "W 2.06, W 2.19, W 2.21, W 2.23, W 2.46", "charge_e": -1.21, "cell's_moment_μB": {"with_the_guest": 0.0, "glass_alone": 0.0}, "wavenumbers_per_cm": "277, 286, 469", "partial_volume_Å³": 3.3, "estimated_change_at_a_relaxed_volume_eV": -0.02, "host's_largest_move_Å": "Ni 3.26", "without_the_guest": "the glass relaxes to another state, at -0.11 eV on the searches' settings", "atoms_near": "W -0.07 0.10 -2.06; W -2.06 0.73 -0.17; W -0.12 1.23 1.84; W 1.72 1.41 -0.11; W 0.72 -2.23 0.73; Ni -1.87 -1.71 0.79; Ni 1.90 -0.34 1.97; Ni 2.54 -0.98 -0.45; Ni -0.51 -1.14 2.62; Ni -0.49 2.85 -0.36; Ni 0.99 -2.38 -1.82; Ni -2.49 -1.39 -1.42; Ni -2.56 0.32 2.18"}, "highest_saddle": {"neighbours_Å": "Ni 1.85, W 2.01, W 2.10, W 2.25", "charge_e": -1.21, "cell's_moment_μB": {"with_the_guest": 0.0, "glass_alone": 0.0}, "wavenumbers_per_cm": "313i, 371, 604", "partial_volume_Å³": 6.9, "estimated_change_at_a_relaxed_volume_eV": -0.08, "host's_largest_move_Å": "W 0.50", "without_the_guest": "the glass relaxes back", "atoms_near": "Ni -0.44 -1.12 1.41; W -0.12 0.44 -1.95; W -1.10 1.66 0.67; W 1.11 -1.87 -0.59; W 2.54 0.36 0.28; W -2.60 -0.66 -0.41; Ni 1.03 0.57 2.46; Ni 1.01 2.60 0.08; Ni -0.92 -1.95 -2.08; Ni -1.41 -3.07 0.07; W 2.08 1.72 -2.05"}, "total_energies_over_the_lowest_site's_on_the_searches'_settings_eV": {"an_even_sample_of_the_places": [["2 Ni, 3 W", 1.06], ["5 W", 1.58], ["3 Ni, 3 W", 1.47], ["3 Ni, 2 W", 1.52], ["2 Ni, 3 W", 1.86], ["4 W", 1.95], ["2 Ni, 3 W", 2.42], ["2 Ni, 3 W", 2.43], ["1 Ni, 3 W", 2.62], ["2 Ni, 2 W", 3.12]], "one_period_of_the_chain": [{"from": "1 Ni, 3 W", "site_eV": 1.25, "jump_Å": 1.8, "through": "1 Ni, 3 W", "converged_saddle_eV": 2.18}, {"from": "1 Ni, 3 W", "site_eV": 1.4, "jump_Å": 2.2, "through": "1 Ni, 2 W", "rough_path's_top_eV": 2.02}, {"from": "5 W", "site_eV": 1.34, "jump_Å": 2.1, "through": "1 Ni, 3 W", "rough_path's_top_eV": 1.81}, {"from": "1 Ni, 4 W", "site_eV": 1.44, "jump_Å": 0.6, "through": "1 Ni, 4 W", "rough_path's_top_eV": 1.49}, {"from": "2 Ni, 4 W", "site_eV": 1.4, "jump_Å": 2.2, "through": "1 Ni, 3 W", "top_eV": 2.22}, {"from": "1 Ni, 3 W", "site_eV": 1.26, "jump_Å": 1.5, "through": "1 Ni, 2 W", "top_eV": 1.94}, {"from": "1 Ni, 4 W", "site_eV": 1.44, "jump_Å": 0.1, "saddle": "none on the potential"}, {"from": "1 Ni, 4 W", "site_eV": 1.45, "jump_Å": 2.1, "through": "1 Ni, 2 W", "rough_path's_top_eV": 1.91}, {"from": "1 Ni, 4 W", "site_eV": 1.45, "jump_Å": 1.7, "through": "2 Ni, 2 W", "rough_path's_top_eV": 1.89}, {"from": "2 Ni, 4 W", "site_eV": 1.8, "jump_Å": 0.5, "saddle": "none on the potential"}, {"from": "2 Ni, 3 W", "site_eV": 1.67, "jump_Å": 1.8, "through": "2 Ni, 3 W", "rough_path's_top_eV": 2.14}, {"from": "2 Ni, 2 W", "site_eV": 1.19, "jump_Å": 1.7, "through": "2 Ni, 1 W", "top_eV": 2.02}, {"from": "3 Ni, 2 W", "site_eV": 1.13, "jump_Å": 0.3, "saddle": "none on the potential"}, {"from": "2 Ni, 2 W", "site_eV": 1.11, "jump_Å": 1.9, "through": "1 Ni, 2 W", "top_eV": 1.75}]}}}, "cell 3": {"search": "On the potential, 220 starts, 100 shakes of the lower sites and 329 rough paths gave sites at 154 places over 1 Å apart, and 21 saddles. No saddles were found to join 7 of the paths that were refined, which count by their highest points. In its further search for the lowest site, 1317 starts had the guest in a host atom's place, and that atom in a hole beside it.", "solution_energy_eV": {"r²SCAN": -2.17, "PBEsol": -2.22, "RPBE": -1.61}, "activation_energy_of_permeation_eV": {"r²SCAN": -0.38, "PBEsol": -0.42, "RPBE": 0.07}, "activation_energy_of_diffusion_eV": {"r²SCAN": 1.79, "PBEsol": 1.8, "RPBE": 1.67}, "r²SCAN": {"lowest_site": {"neighbours_Å": "W 2.07, W 2.07, Ni 2.09, W 2.09, W 2.23", "charge_e": -1.23, "cell's_moment_μB": {"with_the_guest": 0.0, "glass_alone": 0.0}, "wavenumbers_per_cm": "340, 398, 482", "partial_volume_Å³": 5.2, "estimated_change_at_a_relaxed_volume_eV": -0.06, "host's_largest_move_Å": "Ni 3.25", "without_the_guest": "the glass relaxes to another state, at -0.22 eV on the searches' settings", "atoms_near": "W -0.52 1.06 -1.70; W 1.42 1.24 0.84; Ni -0.34 -1.70 1.17; W -1.76 0.43 1.03; W 1.44 -1.49 -0.83; Ni 0.49 0.01 2.85; Ni -0.74 2.77 0.51; Ni 2.15 -1.41 1.59; W -1.30 -1.39 -2.49; Ni -2.99 -0.55 -0.74; Ni -0.65 -3.00 -0.80; W 2.40 1.23 -1.74; Ni 1.12 -0.45 -3.15"}, "highest_saddle": {"neighbours_Å": "Ni 1.85, W 2.04, W 2.05, W 2.07, Ni 2.14, W 2.49", "charge_e": -1.21, "cell's_moment_μB": {"with_the_guest": 0.0, "glass_alone": 0.0}, "wavenumbers_per_cm": "270i, 517, 582", "partial_volume_Å³": 8.2, "estimated_change_at_a_relaxed_volume_eV": -0.1, "host's_largest_move_Å": "Ni 0.52", "without_the_guest": "the glass relaxes back", "atoms_near": "Ni -1.26 -1.31 0.34; W -0.50 0.93 1.75; W 0.59 -1.31 -1.46; W 1.41 1.38 -0.62; Ni -1.06 0.83 -1.66; W 1.18 -1.18 1.85; Ni -0.96 2.77 -0.04; Ni 0.62 -3.07 0.54; W 3.10 -1.26 0.05; Ni -2.74 -0.97 -1.70; Ni 0.90 0.74 -3.17; W 2.54 1.13 1.92"}, "total_energies_over_the_lowest_site's_on_the_searches'_settings_eV": {"an_even_sample_of_the_places": [["2 Ni, 4 W", 0.84], ["1 Ni, 4 W", 0.93], ["1 Ni, 4 W", 1.3], ["4 Ni, 2 W", 1.39], ["3 Ni, 2 W", 1.47], ["1 Ni, 3 W", 2.02], ["3 Ni, 2 W", 1.73], ["2 Ni, 2 W", 1.74], ["3 Ni, 2 W", 2.4], ["4 Ni, 1 W", 2.54]], "one_period_of_the_chain": [{"from": "1 Ni, 4 W", "site_eV": 1.49, "jump_Å": 1.0, "through": "1 Ni, 4 W", "converged_saddle_eV": 1.95}, {"from": "2 Ni, 3 W", "site_eV": 1.8, "jump_Å": 1.1, "through": "2 Ni, 3 W", "top_eV": 1.83}, {"from": "2 Ni, 3 W", "site_eV": 1.5, "jump_Å": 1.5, "saddle": "none on the potential"}, {"from": "1 Ni, 3 W", "site_eV": 0.54, "jump_Å": 1.4, "through": "1 Ni, 4 W", "top_eV": 0.75}, {"from": "2 Ni, 4 W", "site_eV": 0.84, "jump_Å": 1.8, "through": "1 Ni, 3 W", "top_eV": 1.64}, {"from": "1 Ni, 4 W", "site_eV": 1.26, "jump_Å": 2.0, "through": "2 Ni, 2 W", "top_eV": 1.66}, {"from": "3 Ni, 3 W", "site_eV": 1.22, "jump_Å": 1.6, "through": "1 Ni, 2 W", "top_eV": 1.4}, {"from": "2 Ni, 3 W", "site_eV": 1.07, "jump_Å": 0.6, "saddle": "none on the potential"}, {"from": "1 Ni, 4 W", "site_eV": 0.77, "jump_Å": 1.2, "through": "1 Ni, 5 W", "top_eV": 1.32}, {"from": "4 W", "site_eV": 1.23, "jump_Å": 0.2, "saddle": "none on the potential"}, {"from": "4 W", "site_eV": 1.24, "jump_Å": 1.3, "through": "4 W", "top_eV": 1.44}, {"from": "5 W", "site_eV": 0.76, "jump_Å": 0.9, "through": "5 W", "top_eV": 0.81}, {"from": "5 W", "site_eV": 0.72, "jump_Å": 1.3, "through": "1 Ni, 5 W", "top_eV": 1.15}, {"from": "1 Ni, 5 W", "site_eV": 1.23, "jump_Å": 1.3, "through": "4 W", "top_eV": 1.64}, {"from": "1 Ni, 5 W", "site_eV": 1.4, "jump_Å": 0.2, "saddle": "none on the potential"}, {"from": "5 W", "site_eV": 1.41, "jump_Å": 1.8, "through": "3 W", "top_eV": 2.04}, {"from": "5 W", "site_eV": 0.63, "jump_Å": 0.8, "through": "4 W", "rough_path's_top_eV": 0.89}, {"from": "5 W", "site_eV": 0.88, "jump_Å": 0.1, "saddle": "none on the potential"}, {"from": "5 W", "site_eV": 0.9, "jump_Å": 1.5, "through": "1 Ni, 5 W", "top_eV": 1.74}]}}}}, "doubts": ["Some of these results are doubtful; see the notes after them."], "notes_on_the_results": {"doubts": ["In cell 2, some or all of the glass's moves at the lowest site lead, without the guest, to a state 0.15 eV lower in r²SCAN. That energy counts from the lower glass, and the values that rest on it are unsure by as much.", "In cell 2, the guest at another site set off a fall of the glass's own, of 0.33 eV in r²SCAN on the searches' settings, so this cell isn't fully settled. Counted from that lower glass, the site was less deep. That glass's own saddles weren't calculated, so the activation energies are unsure by about as much as the fall.", "In cell 2, at the lowest site one of the host's Ni atoms has moved 3.3 Å, to another place. The search can miss lower sites of that sort, and the way to this one wasn't calculated.", "In cell 3, some or all of the glass's moves at the lowest site lead, without the guest, to a state 0.13 eV lower in r²SCAN. That energy counts from the lower glass, and the values that rest on it are unsure by as much.", "In cell 3, at the lowest site one of the host's Ni atoms has moved 3.3 Å, to another place. The search can miss lower sites of that sort, and the way to this one wasn't calculated."]}, "run_times": ["r²SCAN relaxation of the glass alone, in VASP, 3 runs (100 atoms): 675 to 806 s each on 16 vCPUs (AMD EPYC, Intel Xeon).", "a map of the guest's sites and hops on the learned potential PET-MAD-S 1.6, 3 runs (101 atoms): 4,355 to 4,793 s each on 32 vCPUs (AMD EPYC, Intel Xeon).", "r²SCAN single points, relaxations and vibrations at the guest's sites, in VASP, 8 runs (101 atoms): 1,047 to 6,667 s each on 32 vCPUs (AMD EPYC, Intel Xeon).", "final r²SCAN single point without spin, in VASP, 13 runs (100 to 101 atoms): 1,514 to 2,770 s each on 32 vCPUs (AMD EPYC, Intel Xeon).", "final r²SCAN single point with spin, in VASP, 3 runs (100 atoms): 4,104 to 5,507 s each on 32 vCPUs (AMD EPYC, Intel Xeon).", "r²SCAN single points with and without spin, in VASP, 10 runs (100 to 101 atoms): 956 to 1,654 s each on 16 vCPUs (AMD EPYC, Intel Xeon).", "final PBEsol single point without spin, in VASP, 13 runs (100 to 101 atoms): 537 to 1,146 s each on 32 vCPUs (AMD EPYC, Intel Xeon).", "final RPBE single point without spin, in VASP, 13 runs (100 to 101 atoms): 602 to 1,235 s each on 32 vCPUs (AMD EPYC, Intel Xeon).", "r²SCAN relaxation of the glass with its guest taken out, in VASP, 20 runs (100 atoms): 845 to 3,350 s each on 16 vCPUs (AMD EPYC, Intel Xeon).", "r²SCAN single points, saddles and vibrations along the guest's chains of hops, in VASP, 3 runs (101 atoms): 9,598 to 20,233 s each on 32 vCPUs (AMD EPYC, Intel Xeon).", "the guest in the host's atoms' places, on the learned potential PET-MAD-S 1.6, 3 runs (101 atoms): 1,525 to 2,723 s each on 32 vCPUs (AMD EPYC).", "r²SCAN single points of the guest's gas or crystal, in VASP (2 atoms): 526 s on 16 vCPUs (AMD EPYC).", "PBEsol single points of the guest's gas or crystal, in VASP (2 atoms): 488 s on 16 vCPUs (AMD EPYC).", "RPBE single points of the guest's gas or crystal, in VASP (2 atoms): 416 s on 16 vCPUs (AMD EPYC)."]}